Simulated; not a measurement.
{"property": "binding of a point defect to a dislocation", "host": "GaN", "host_structure": "wurtzite", "dislocation": "threading screw (c-type) dislocation", "burgers_vector": "[0001], 5.18 Å long", "line": "[0001]", "form": "a bonding that the learned potential proposed", "defect": "Co in place of Ga", "series": ["Substitutes for Ga, and its vacancy, at the threading screw (c-type) dislocation in GaN, by defect", "Co in place of Ga at the dislocations of GaN, by dislocation"], "definition": "The defect's energy in the perfect crystal less that at its best place found at the core, each over the same cell without it, so that a positive value means attraction. The defect is defined by the atoms added and removed, and may take any shape. The main value has the Fermi level at the middle of each method's own gap, and on each side the charge that HSE06 makes stable there, among those found. The cores' own bands keep their filling.", "cell": "A periodic cell of 672 atoms, 10.4 Å long along the line, has two straight dislocations of opposite sign. Each lies 18 Å from the nearest other, and the cell was strained to cancel its mean stress, except along the line. One dislocation takes the defect.", "method": "Plane-wave PAW DFT in our DFT code, at 0 K, with no vibrations or spin–orbit coupling. Every run has a cutoff of 330 eV (the middle of its fade, and below the program's default for many elements) and Gaussian smearing of 0.01 eV. r²SCAN relaxed the structures, at its own lattice. The values in HSE06 and a dielectric-dependent r²SCAN hybrid (18.4% exact exchange, which is 1/ε∞ in r²SCAN) are single points on those. Each supercell's energy follows our DFT code's search for lower electronic states, magnetic ones included. The reference is a perfect supercell of 672 atoms with the same length along the line. Forces are under 0.02 eV/Å, at the k-point (¼, ¼, ¼). Charged cells have Kumagai and Oba's correction, with r²SCAN's static permittivity (a mean of 9.9), and the two cells are aligned by the potential at the atoms farthest from the cores. A charge counts only where our own test finds its carriers bound to the defect, and not spread through the cell or along a core. A carrier that only a hybrid's own relaxation would trap is missed.", "search": "At the core the learned potential PET-OMat made 62 relaxations, from unlike sites and from random leaps. At each charge of the main search another learned potential relaxed 42 starts. DFT relaxed 23 structures: the lowest of those and some sites picked for their strain or bonding, and at other charges its own lowest and some with a bond opened. The perfect crystal was searched likewise, with 5 in DFT.", "known_errors": "This kind of calculation missed its small check against measurements. In Si, r²SCAN binds neutral O 44% and neutral B 90% more strongly than measured, and neutral Au 53% more weakly, though measurements average over sites. A weaker check of sites, mostly against images of nitride alloys, passed with 9 of 10: in eight cases in GaN, AlN and diamond (four from one experiment) r²SCAN puts the solute on the observed side of the core, as its size alone would, and in GaN it picks the dislocation that gathers more Al, but not the one that gathers more Mg. Binding energies in other hosts, and the charge levels, are unchecked. In 15 repeats, a cell with 1.8 times the atoms changed r²SCAN's binding by 0.025 eV (3%) on average, and by up to 0.08 eV (20%) for a charged dopant in GaAs. In 5, a longer line changed it by 0.016 eV (1%) on average. In 29 random cases, two searches from different seeds, one twice as wide and neither with exchanges of atoms, gave main values within 0.05 eV in 25. For a vacancy and an interstitial in SiC they differed by 0.6 and 0.7 eV (19 and 66%). In 6 cases the energy at some charge differed by over 0.1 eV, so the other charges and the levels are less sure. On 67 bindings in 14 semiconductors, r²SCAN in VASP differed by 0.024 eV (2%) on average, and at most by 0.18 eV (43%), for Cu in InP. That leaves out five in which VASP ended in another spin state, and those in which it gave no value. In 58 tests of r²SCAN, PBEsol and RPBE on small cells, these settings gave forces within 0.5% of those at 600 eV with the default cores.", "charge": {"at_the_core": 0, "in_the_perfect_crystal": -1}, "binding_energy_eV": {"r²SCAN": 2.09, "HSE06": 1.81, "dielectric-dependent r²SCAN hybrid": 1.67}, "agreement": "All find attraction. They span 0.42 eV, or 23% of their mean size.", "by_charge": {"+2": {"r²SCAN at the core": "leaves holes in a band", "r²SCAN in the perfect crystal": "leaves holes in a band"}, "+1": {"r²SCAN at the core": "3 N at 1.80–1.98 Å, 1.0 μB", "r²SCAN in the perfect crystal": "4 N at 1.90–1.91 Å, 5.0 μB", "binding_eV": {"r²SCAN": 3.3, "HSE06": 3.39}}, "0": {"r²SCAN at the core": "3 N + 1 Ga at 1.88–2.26 Å, 2.0 μB", "r²SCAN in the perfect crystal": "4 N at 1.94–1.96 Å, 4.0 μB", "binding_eV": {"r²SCAN": 2.01, "HSE06": 1.93}}, "−1": {"r²SCAN at the core": "4 N at 1.99–2.25 Å, 3.0 μB", "r²SCAN in the perfect crystal": "4 N at 2.01–2.02 Å, 3.0 μB", "binding_eV": {"r²SCAN": 1.1, "HSE06": 0.96}}, "−2": {"r²SCAN at the core": "3 N + 1 Ga at 1.96–2.34 Å, 2.0 μB, but not stable while the clean core is neutral, so the core itself may hold these carriers", "r²SCAN in the perfect crystal": "leaves electrons in a band"}}, "charge_levels": {"about": "Transitions between the charges that count, in eV above the perfect crystal's valence edge, so with no shallow, hydrogen-like ones. HSE06 has only the charges that r²SCAN makes stable in or near its gap, at the core or in the crystal. The core's are given only within the window in which the clean core stays neutral, as judged by the clean array's bands and by opening a bond to trap two carriers, with like trials of one.", "r²SCAN": {"crystal's_gap": 2.37, "in_the_perfect_crystal": {"+1/0": 0.14, "0/−1": 1.27}, "window": [1.02, 2.25], "at_the_core": {"+1/0": 1.43, "0/−1": 2.18}, "binding_eV_with_the_Fermi_level_at_the_window's_ends": [2.43, 1.1]}, "HSE06": {"crystal's_gap": 3.21, "in_the_perfect_crystal": {"+1/0": 0.08, "0/−1": 1.48}, "window": [1.36, 3.07], "at_the_core": {"+1/0": 1.54, "0/−1": 2.46}, "binding_eV_with_the_Fermi_level_at_the_window's_ends": [2.11, 0.96]}}, "by_place": {"about": "r²SCAN's binding at each unlike place that it relaxed, with the charge 0 there and in the perfect crystal.", "columns": ["x from the core's middle (Å)", "y", "the clean site's volume (% over the crystal's)", "nearest atoms", "binding (eV)"], "rows": [[-1.6, 0.5, 7.6, "3 N + 1 Ga at 1.88–2.26 Å, with 2 μB, for 4 in the crystal", 2.01], [0.5, -0.9, 9.0, "3 N + 1 Ga at 1.83–2.27 Å, with 0 μB, for 4 in the crystal", 2.01], [0.6, -1.0, 9.0, "3 N at 1.83–2.26 Å, with 2 μB, for 4 in the crystal", 2.01], [1.9, 0.4, -2.9, "4 N at 1.87–2.09 Å", 1.28], [1.8, 2.1, 2.4, "4 N at 1.97–2.29 Å", 1.12], [1.9, -3.5, -3.5, "4 N at 1.91–1.96 Å", 0.39], [-10.8, -8.9, 0.0, "4 N at 1.95–1.96 Å", -0.01, "between the dislocations"]]}, "structures_in_r²SCAN": {"about": "Of the main states. Atoms are given in Å from the guest, with z along the line, and at the core y normal to {1-100}. The crystal's nearest neighbours are 1.95 Å apart. A Löwdin charge depends on its basis, and suits only a comparison of the two places.", "clean_core": {"period_ang": 5.18, "in_5.18_ang_of_line": {"rings_of_3_4_5_or_7_atoms": {"4": 2, "7": 12}, "atoms_without_their_four_usual_neighbours": {"Ga bonded to 1 Ga and 3 N": 2, "N bonded to 3 Ga and 1 N": 2}}, "shortest_and_longest_bonds_ang": {"Ga–N": [1.88, 2.18], "Ga–Ga": [2.25, 2.25], "N–N": [1.48, 1.48]}, "least_and_greatest_bond_angle_deg": [73, 135]}, "at_the_core": {"ang_from_the_core's_middle": 1.7, "clean_site's_Voronoi_volume_percent_over_the_crystal's": 7.6, "clean_site's_neighbours": {"Ga": 1, "N": 3}, "electron's_potential_energy_at_the_clean_site_over_the_far_atoms'_eV": 0.17, "nearest_atoms": "3 N + 1 Ga at 1.88–2.26 Å", "ang_off_its_site": 0.22, "host_atoms_that_moved_over_0.3_bonds": 0, "Lowdin_charge_e": 0.98, "moment_added_to_the_cell_muB": 2.0, "guest's_Hirshfeld_moment_muB": 1.79, "atoms": ["Co 0.00 0.00 0.00", "N -1.42 -1.20 -0.25", "N 0.41 -0.42 1.84", "N 0.10 1.58 -1.25", "Ga 1.70 -1.26 -0.81", "Ga 0.24 1.56 1.96", "Ga -1.28 -1.08 -2.21", "Ga -1.36 2.56 -0.44", "Ga -2.96 -0.19 0.18", "N 1.70 -1.02 2.25", "N 1.69 2.54 0.82", "N -1.39 2.49 1.52", "Ga 1.75 2.53 -1.13", "Ga -1.31 -2.93 0.84", "N 0.32 -0.30 -3.30", "N 3.33 -0.26 -0.31", "Ga -1.29 -1.13 2.95", "N 1.58 -0.94 -2.87", "N -3.00 1.59 -0.76"]}, "in_the_perfect_crystal": {"nearest_atoms": "4 N at 2.01–2.02 Å", "ang_off_its_site": 0.01, "host_atoms_that_moved_over_0.3_bonds": 0, "Lowdin_charge_e": 1.22, "moment_added_to_the_cell_muB": 3.0, "guest's_Hirshfeld_moment_muB": 2.5, "charge_correction_eV": 0.05, "atoms": ["Co 0.00 0.00 0.00", "N 1.64 -0.95 -0.66", "N 0.00 1.90 -0.66", "N -1.65 -0.95 -0.66", "N 0.00 0.00 2.02", "Ga 1.59 -0.92 -2.57", "Ga 0.00 1.84 -2.57", "Ga -1.59 -0.92 -2.57", "Ga 1.58 -0.91 2.59", "Ga -1.58 -0.91 2.59", "Ga 0.00 1.82 2.59", "Ga 3.17 -0.01 0.00", "Ga 1.59 -2.74 0.00", "Ga 1.58 2.75 0.00", "Ga -3.17 -0.01 0.00", "Ga -1.59 -2.74 0.00", "Ga -1.58 2.75 0.00", "N 0.00 0.00 -3.23"]}}, "run_times": ["r²SCAN relaxation of the host alone in the dipole's cell, with a search for lower electronic states, in our DFT code (672 atoms): 733 s on 32 vCPUs (AMD EPYC).", "a search of a defect's sites and shapes, with the learned potential PET-OMat, 2 runs (672 atoms): 168 to 280 s each on 16 vCPUs (AMD EPYC).", "r²SCAN relaxation of the defect in the dipole's cell, with a search for lower electronic states, in our DFT code, 23 runs (672 atoms): 76 to 357 s each on one H100.", "relaxations with a learned potential, and not DFT, 10 runs (672 atoms): 4 to 15 s each on one shared H100.", "HSE06 single point of the defect in the dipole's cell, with a search for lower electronic states, in our DFT code, 4 runs (672 atoms): 199 to 358 s each on one H100.", "HSE06 single point of the host alone in the dipole's cell, with a search for lower electronic states, in our DFT code (672 atoms): 83 s on one H200.", "r²SCAN relaxation of carriers that the clean core traps, in the dipole's cell, with a search for lower electronic states, in our DFT code, 8 runs (672 atoms): 875 to 9,835 s each on 32 vCPUs (AMD EPYC, AMD EPYC 9755, Intel Xeon).", "HSE06 single point of carriers that the clean core traps, in the dipole's cell, with a search for lower electronic states, in our DFT code (672 atoms): 83 s on one H200.", "HSE06 single point of carriers that the clean core traps, in the dipole's cell, with a search for lower electronic states, in our DFT code, which lacked memory, which ended unfinished, 2 runs: 1,740 to 2,451 s each on 60 vCPUs (AMD EPYC).", "HSE06 single point of carriers that the clean core traps, in the dipole's cell, with a search for lower electronic states, in our DFT code, 2 runs (672 atoms): 4,085 to 4,305 s each on 32 vCPUs (Intel Xeon).", "dielectric-dependent r²SCAN hybrid single point of the defect in the dipole's cell, with a search for lower electronic states, in our DFT code (672 atoms): 367 s on one H100.", "dielectric-dependent r²SCAN hybrid single point of the host alone in the dipole's cell, with a search for lower electronic states, in our DFT code (672 atoms): 111 s on one H100.", "r²SCAN relaxation of the host alone in the perfect supercell, with a search for lower electronic states, in our DFT code (672 atoms): 531 s on 32 vCPUs (AMD EPYC).", "r²SCAN relaxation of the defect in the perfect supercell, with a search for lower electronic states, in our DFT code, 5 runs (672 atoms): 71 to 440 s each on one H100.", "HSE06 single point of the defect in the perfect supercell, with a search for lower electronic states, in our DFT code, 3 runs (672 atoms): 191 to 1,249 s each on one H100.", "HSE06 single point of the host alone in the perfect supercell, with a search for lower electronic states, in our DFT code (672 atoms): 81 s on one H100.", "dielectric-dependent r²SCAN hybrid single point of the defect in the perfect supercell, with a search for lower electronic states, in our DFT code (672 atoms): 265 s on one H100.", "dielectric-dependent r²SCAN hybrid single point of the host alone in the perfect supercell, with a search for lower electronic states, in our DFT code (672 atoms): 99 s on one H200."]}